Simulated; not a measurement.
{"formula": "MgSnO3", "space_group": "R3c", "property": "point defect", "of": {"defect": "O vacancy"}, "method": {"name": "HSE06 supercell at one k-point, with the atoms held where r²SCAN left them after a search in PBEsol, and corrected for its size", "program": "VASP 6.6.1, with our DFT code for the band gap and the permittivities, and pydefect 0.10.1 for the correction", "known_error": "Seven anion vacancies' levels were 0.5 eV from measured ones on average."}, "notes": ["Charges from +2 to 0 were calculated, in a supercell of 80 atoms whose images lie 10.5 Å apart. There, at one mean-value k-point, away from Γ, VASP relaxed six defect structures with PBEsol, and then, with r²SCAN, the best at each charge that the defect held. A relaxation stops, often at its first step in the second functional, once it is predicted to gain under 4 meV more in the first or 8 meV in the second, and that gain is counted. One that runs out of steps may have up to 50 meV left. The size correction (after Kumagai and Oba) uses a static permittivity of 9.7 to 12.4 by axis.", "VASP then ran HSE06 on three of the defect's structures and on the perfect cell, with the atoms held. Those are the states that were stable in r²SCAN or might become so, and the hybrid hasn't tested any other charge. The valence-band top is the perfect cell's highest level, moved by r²SCAN's step from its k-point to the true top, and the gap of 4.1 eV is HSE06's by our DFT code. These values leave out spin–orbit coupling, which hardly changes the ground state's gap.", "The remaining notes are on the crystal's structure and ground state.", "The gap in r²SCAN is typically 20 to 30% too narrow, by our tests."], "caution": "Some of these results are doubtful; see the notes after them.", "structure": {"cell": {"a": 5.238, "c": 14.04}, "sites": [["Mg", "6a", 0, 0, 0], ["Sn", "6a", 0, 0, 0.2091], ["O", "18b", 0.0355, 0.3635, 0.2741]], "relaxed_in": "r²SCAN", "starting_structure": "a calculated one from the Alexandria database"}, "values": {"host_band_gap_eV": 4.14, "stable_charges": [2, 1, 0], "further_charges_may_be_stable": true, "transition_levels": [{"charges": "+2/+1", "above_valence_band_eV": 2.66, "below_conduction_band_eV": 1.48}, {"charges": "+1/0", "above_valence_band_eV": 2.85, "below_conduction_band_eV": 1.29}]}, "ground_state": {"method": "r²SCAN", "program": "our DFT code", "energy_above_hull_meV_per_atom": 6, "magnetic_order": "none"}, "notes_on_the_results": {"notes": ["As the Fermi level rises through the gap, the defect's charge goes from +2 to +1, then 0. (+2/+1) lies 2.66 eV above the valence-band top and 1.48 eV below the conduction-band bottom. (+1/0) lies 2.85 eV above the valence-band top and 1.29 eV below the conduction-band bottom. No negative state was found to be stable in the gap.", "Counting from the valence-band top, the study from r²SCAN's energies, in the same gap, has (+2/+1) at 2.59 eV; (+1/0) at 2.86 eV.", "At a charge of +2, its 2 nearest Sn (at first 2.03 to 2.13 Å away) move about 0.25 Å outwards, and its 2 nearest Mg (at first 2.04 to 2.18 Å away) move about 0.2 Å outwards. At a charge of +1, with one unpaired electron and 34% of the atoms' spin on one Sn, its 2 nearest Sn (at first 2.03 to 2.13 Å away) move about 0.05 Å outwards, and its 2 nearest Mg (at first 2.04 to 2.18 Å away) move about 0.15 Å outwards. At a charge of 0, its 2 nearest Sn (at first 2.03 to 2.13 Å away) move by up to 0.3 Å inwards, and its 2 nearest Mg (at first 2.04 to 2.18 Å away) move about 0.1 Å outwards.", "No run was made at a negative charge, since the search stops where PBEsol shows no level of the defect's own for more electrons, so such a state isn't ruled out.", "The charge +1 is stable by only 0.09 eV, which is within this method's error, so it may not be stable at all. HSE06 often makes so wide a gap too narrow, by a few tenths of an eV or, in the widest, by over 2 eV, so levels may lie further from one edge or both than is given, and one just inside the true gap may be missed."]}, "run_times": {"this_property": ["Our DFT code, r²SCAN single point (10 atoms, 108 k-points): 7 s on 4 vCPUs (AMD EPYC).", "Our DFT code, HSE06 single point with band energies (10 atoms, 4×4×4 k-mesh, bands at 2 k-points): 19 s on 16 vCPUs (AMD EPYC).", "Our DFT code, r²SCAN single point with band energies (10 atoms, 196 k-points, bands at 4 k-points): 9 s on 4 vCPUs (AMD EPYC).", "Our DFT code, r²SCAN DFPT Γ-point phonons, permittivity and Born charges with their ground state (10 atoms, 108 k-points, further k-points of its own for the field's response): 22 s on 16 vCPUs (AMD EPYC).", "pydefect, finite-size charge corrections, 8 runs: 2 to 4 s each on 4 vCPUs, summing to 21 s.", "Its runs, timed or not, include those on the perfect crystal, and the semilocal search for the defect's structures."]}}